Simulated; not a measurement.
{"formula": "NaI", "space_group": "Fm-3m", "property": "the elastic constants, and the bulk, shear and Young's moduli", "method": {"name": "small strains, starting from the crystal as relaxed in revPBE+D3", "program": "our DFT code", "run_in": "revPBE+D3", "as_run": ["Our DFT code strained the relaxed crystal, in revPBE+D3."], "in_general": "The cell is strained slightly along each independent direction, its atoms are relaxed, and the elastic constants are read from the stresses, in the ground state's own method and magnetic order. The moduli are Hill's means for a dense polycrystal at 0 K. They say how a perfect crystal gives at first, and nothing of when it yields or breaks. Our DFT code, VASP or ABINIT gives the forces and stresses, and our own scripts fit the constants to them. Outside our DFT code they also relax the atoms, and they correct VASP's stress for its cutoff."}, "notes": ["Our DFT code strained the relaxed crystal, in revPBE+D3."], "structure": {"cell": {"a": 6.339}, "sites": [["Na", "4a", 0, 0, 0], ["I", "4b", 0.5, 0.5, 0.5]], "relaxed_in": "revPBE+D3", "starting_structure": "a measured one from the Crystallography Open Database"}, "values": {"bulk_modulus_in_GPa": 19, "shear_modulus_in_GPa": 11, "Young's_modulus_in_GPa": 28}, "notes_on_the_results": {"notes": ["Elastic constants in GPa (atoms relaxed under strains of about 1%): C₁₁ = 45.6, C₁₂ = 6.0, C₄₄ = 7.5.", "A polycrystal, by Hill's mean: bulk modulus 19.2 GPa, shear modulus 11.2 GPa, Young's modulus 28.2 GPa, Poisson's ratio 0.26."]}, "run_times": {"this_calculation": ["Our DFT code, revPBE+D3 relaxation in a fixed cell for the elastic constants, 2 runs (2 atoms, 7×7×7 k-mesh, 1 step): 2 s each on 4 vCPUs (Intel Xeon)."]}}